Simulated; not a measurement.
{"formula": "Mg2RhIn5", "space_group": "Cmcm", "property": "plasma frequency and Fermi velocity", "method": {"name": "r²SCAN", "program": "The DFT code and BoltzTraP2 26.3.1", "known_error": "In our tests on 28 metals, its plasma frequencies missed the measured ones by 13% in the median and were mostly too high, most of all in the magnets Fe and FeSn, at 1.7 and 2.6 times the measured."}, "notes": ["BoltzTraP2 interpolated the bands from 5549 irreducible k-points. The sums over the Fermi surface are at 300 K, without spin–orbit coupling. The plasma frequency is Drude's, unscreened. All electrons are taken to have one mean free path λ, which isn't calculated. Correlations that make electrons heavier are left out."], "structure": {"cell": {"a": 4.144, "b": 9.602, "c": 17.698}, "sites": [["Mg", "8f", 0, 0.2487, 0.1658], ["Rh", "4c", 0, 0.8442, 0.25], ["In", "4c", 0, 0.5496, 0.25], ["In", "8f", 0, 0.0468, 0.6066], ["In", "8f", 0, 0.3505, 0.5328]], "relaxed_in": "r²SCAN", "starting_structure": "a calculated one from the Alexandria database"}, "values": {"plasma_frequency_eV": 5.04, "rms_fermi_velocity_1e5_m_per_s": 7.76, "resistivity_times_mean_free_path_1e-16_ohm_m2": 16.4, "lowest_plasma_frequency_eV": 4.04, "highest_plasma_frequency_eV": 6.43, "resistivity_times_mean_free_path_along_best_axis_1e-16_ohm_m2": 11.0, "resistivity_times_mean_free_path_along_worst_axis_1e-16_ohm_m2": 24.7}, "ground_state": {"method": "r²SCAN", "program": "dft", "energy_above_hull_meV_per_atom": 47, "magnetic_order": "none"}, "notes_on_the_results": {"notes": ["The plasma frequency is 6.43 eV along a, 4.31 along c and 4.04 along b, with a root mean square of 5.04. On their own k-mesh, these sums have 0.36 states per eV and atom at the Fermi level.", "The resistivity times λ is 11.0 × 10⁻¹⁶ Ω m² along a, 19.2 along c and 24.7 along b, with a harmonic mean of 16.4."]}, "run_times": {"this_property": ["r²SCAN single point with band energies, 15 runs (16 atoms, 160 k-points): from 12 s (bands at 54 k-points) to 91 s (bands at 1,387 k-points) on 16 vCPUs, summing to 13 min.", "BoltzTraP2, band interpolation and Boltzmann transport, 5 runs (16 atoms): from 6 s (9 bands, 54 irreducible k-points) to 27 s (11 bands, 2,025 irreducible k-points) on 4 vCPUs (Intel Xeon), summing to 59 s.", "BoltzTraP2, band interpolation and Boltzmann transport (16 atoms, 11 bands, 5,549 irreducible k-points): 3.5 min on 32 vCPUs (AMD EPYC).", "Together these used 5.3 vCPU-hours."]}}